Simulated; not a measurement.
{"material": "Hf0.5Zr0.5O2 with Gd on 12.5% of the cation sites, Si on 6.25% of the cation sites and compensating vacancies on 3.12% of the O sites, stress-free", "series": ["Hf0.5Zr0.5O2 with 4 X on cation sites, 2 Si on cation sites and 2 anion vacancies, in a cell of 32 formula units, stress-free: the element X changes", "Hf0.5Zr0.5O2 with 2n Gd on cation sites, n Si on cation sites and n anion vacancies, in a cell of 32 formula units, stress-free: the number n changes", "Fluorite oxides with 4 Gd on cation sites, 2 Si on cation sites and 2 anion vacancies, in a cell of 32 formula units, stress-free: the host changes", "Hf0.5Zr0.5O2 with 4 Gd on cation sites, 2 X on cation sites and 2 anion vacancies, in a cell of 32 formula units, stress-free: the element X changes"], "method": "Plane-wave PAW DFT in our DFT code, with static nuclei, in a neutral periodic cell of 32 formula units, Hf13Zr13Gd4Si2O62. Structures were searched with the learned potential PET-MAD, which also proposed the steps, and relaxed on r²SCAN+rVV10's forces at the k-point (¼, ¼, ¼). Values in r²SCAN, PBEsol and LDA are each relaxed again in that functional, on its own lattice, and HSE06's are single points on the r²SCAN+rVV10 structures. Energies, gaps and charges are taken on four k-points that include Γ, after a search for lower electronic states, which also tries spin in the main method, and in the others if the gap is narrow. A gap is between the last filled and the first empty level there, a defect's included. The smooth cutoff is centred at 570 eV, or 510 eV in HSE06. The cell's edges are free and its angles held, but for the monoclinic phase's own. The polar phase's long axis is a, its polar and spacer layers alternate along b, and its polar axis is c. Space groups are those of the pure oxides. Each phase was tested for a plateau by relaxing its atoms further, towards 0.001 eV/Å, and then its cell if they moved, and any fall of over 0.5 meV per formula unit was kept. The cations are in one fixed quasi-random arrangement. The 4f shell of Gd is held in the core. Coordinations are Hoppe's effective ones, with their weighted bond lengths. PET-MAD tried each compensating vacancy or guest anion on each site in turn, separately in each stress-free phase. With several such vacancies that reaches only a few of their arrangements, so a phase's lowest one may lie several to tens of meV per formula unit under the one that is given. The search for the tetragonal phase leans against forms in which Hf and Zr lose their eighth bond, and of two searches for a sevenfold phase, one that keeps it whole is preferred to one that half collapses. Two cells' levels are lined up by the mean electrostatic potential at their O atoms. There is no vibrational, surface or interface energy.", "known_errors": ["The checks against measurements give mean differences, for r²SCAN+rVV10 unless another method is named. Our marks were set beforehand. A value's is in brackets, and changes between compositions or stresses have to be within 50% of their size, with 80% going the right way.", "The polar phase's lattice constants, against measured ones of HfO2 with Ce, Y or Zr and of ZrO2: 0.6% off on 16 values (mark 1%). This met our marks.", "The HSE06 gap, against a film of Hf0.5Zr0.5O2: 6% too high on 1 value (mark 10%). This met our marks.", "The tetragonal phase's energy over the monoclinic's at 0 K, against the heats of that change in hot HfO2 and ZrO2: 28% too high on 2 values (mark 30%); the change is 98% off. This missed our marks.", "Whether the dopants with which one lab found a high remanent polarisation (Y, La, Sr, Ba, Nd, Sm and Er) favour polar over monoclinic HfO2, at 6.25%, more than those with a low one (Al, Ga, In, Mg, Co and Ni): 42 of 42 pairs go the right way. This met our marks. The order within either group wasn't tested.", "Which way HfO2's phases move with more Y, Sr, Ba, Mg or Ce, against experiment: 5 of 6 go the right way. This met our marks. The wrong one is Mg's.", "Other dopants weren't checked, nor the effects of vacancies or strain.", "VASP's r²SCAN+rVV10 differs by 6% on 23 energies (of 36 meV per formula unit on average).", "In undoped crystals, on 33 energies (of 47 meV per formula unit on average), the differences from the RPA are 6% for r²SCAN+rVV10, 33% for r²SCAN, 13% for PBEsol, 35% for LDA and 50% for HSE06.", "A doped cell's stress-free phases are searched twice, the second time harder. So a lower form may remain.", "Another quasi-random arrangement of the dopants changed 84 energies between phases by 24% on average, and 28 meV per formula unit at most."], "doubts": ["Some of these results are doubtful; see the notes after them."], "energy_over_the_polar_phase_meV_per_formula_unit": {"monoclinic (P2₁/c)": {"r²SCAN+rVV10": 1.7, "r²SCAN": -15.8, "PBEsol": -17.8, "LDA": -2.2, "HSE06": -27.6, "methods_agree_on_the_sign": "too close to tell"}, "antipolar orthorhombic (Pbca)": {"r²SCAN+rVV10": 8.5, "r²SCAN": 13.5, "PBEsol": 9.8, "LDA": 4.8, "HSE06": 18.3, "methods_agree_on_the_sign": "yes"}, "tetragonal (P4₂/nmc)": {"r²SCAN+rVV10": -60.8, "r²SCAN": -54.1, "PBEsol": -55.0, "LDA": -68.7, "HSE06": -54.5, "methods_agree_on_the_sign": "yes"}}, "lowest_of_these": {"r²SCAN+rVV10": "tetragonal", "r²SCAN": "tetragonal", "PBEsol": "tetragonal", "LDA": "tetragonal", "HSE06": "tetragonal"}, "r²SCAN+rVV10_over_the_polar_phase_in_two_other_quasi_random_arrangements_searched_once_meV_per_formula_unit": ["no polar phase was found", "no polar phase was found"], "changes": {"from": "Hf0.5Zr0.5O2, stress-free", "the monoclinic (P2₁/c) phase's energy over the polar phase's, in meV per formula unit": {"r²SCAN+rVV10": 40.6, "r²SCAN": 39.9, "PBEsol": 38.6, "LDA": 42.0, "HSE06": 38.0, "methods_agree_on_the_sign": "yes"}, "the antipolar orthorhombic (Pbca) phase's energy over the polar phase's, in meV per formula unit": {"r²SCAN+rVV10": 25.3, "r²SCAN": 26.5, "PBEsol": 23.8, "LDA": 20.7, "HSE06": 28.8, "methods_agree_on_the_sign": "yes"}, "the tetragonal (P4₂/nmc) phase's energy over the polar phase's, in meV per formula unit": {"r²SCAN+rVV10": -114.7, "r²SCAN": -110.5, "PBEsol": -105.5, "LDA": -107.9, "HSE06": -108.7, "methods_agree_on_the_sign": "yes"}, "the polar phase's gap, in eV": {"r²SCAN+rVV10": -0.23, "r²SCAN": -0.23, "PBEsol": -0.18, "LDA": -0.19, "HSE06": -0.25, "methods_agree_on_the_sign": "yes"}, "the polar phase's last filled and first empty levels, in eV": {"HSE06": [0.04, -0.21]}}, "phases": {"polar orthorhombic (Pca2₁)": {"search": "PET-MAD relaxed 387 starts, of which 121 kept this phase, and r²SCAN+rVV10 refined 17.", "r²SCAN+rVV10": {"a_b_c_A": [5.25, 5.086, 5.112], "volume_per_cation_site_A3": 34.13, "by_element": {"Gd": {"coordination": 6.9, "bond_A": 2.319, "bader_charge_e": 2.22}, "Hf": {"coordination": 6.3, "bond_A": 2.116, "bader_charge_e": 2.72}, "Zr": {"coordination": 6.4, "bond_A": 2.135, "bader_charge_e": 2.68}, "Si": {"coordination": 4.3, "bond_A": 1.707, "bader_charge_e": 3.3}, "O": {"coordination": 3.0, "bond_A": 2.08, "bader_charge_e": -1.38}}, "mean_anion_shifts_from_fluorite_A": {"tetragonal_along_a": 0.306, "polar_along_c": 0.236, "antipolar_along_c": 0.23}, "rms_shift_from_the_pure_phase_A": 0.26}, "r²SCAN": {"a_b_c_A": [5.27, 5.099, 5.128]}, "PBEsol": {"a_b_c_A": [5.24, 5.08, 5.105]}, "LDA": {"a_b_c_A": [5.189, 5.041, 5.063]}, "gap_eV": {"r²SCAN+rVV10": 4.35, "r²SCAN": 4.35, "PBEsol": 3.85, "LDA": 3.86, "HSE06": 5.47}, "lowest_sites_found": [{"what": "anion vacancy", "bonded_sites": ["Hf", "Hf", "Si"], "nearest_dopant_A": 2.2, "nearest_vacancy_A": 3.0}, {"what": "anion vacancy", "bonded_sites": ["Si", "Si", "Zr"], "nearest_dopant_A": 2.0, "nearest_vacancy_A": 3.0}]}, "monoclinic (P2₁/c)": {"search": "PET-MAD relaxed 203 starts, of which 152 kept this phase, and r²SCAN+rVV10 refined 11.", "r²SCAN+rVV10": {"a_b_c_A": [5.284, 5.215, 5.217], "angles_deg": [90.0, 90.0, 100.2], "volume_per_cation_site_A3": 35.38, "by_element": {"Gd": {"coordination": 6.7, "bond_A": 2.299, "bader_charge_e": 2.21}, "Hf": {"coordination": 6.5, "bond_A": 2.121, "bader_charge_e": 2.71}, "Zr": {"coordination": 6.2, "bond_A": 2.126, "bader_charge_e": 2.67}, "Si": {"coordination": 4.3, "bond_A": 1.698, "bader_charge_e": 3.3}, "O": {"coordination": 3.0, "bond_A": 2.078, "bader_charge_e": -1.38}}}, "r²SCAN": {"a_b_c_A": [5.324, 5.24, 5.221], "angles_deg": [90.0, 90.0, 100.5]}, "PBEsol": {"a_b_c_A": [5.294, 5.218, 5.207], "angles_deg": [90.0, 90.0, 100.6]}, "LDA": {"a_b_c_A": [5.232, 5.168, 5.169], "angles_deg": [90.0, 90.0, 100.4]}, "gap_eV": {"r²SCAN+rVV10": 4.07, "r²SCAN": 4.09, "PBEsol": 3.59, "LDA": 3.57, "HSE06": 5.17}, "last_filled_and_first_empty_levels'_shifts_from_the_polar_phase_eV": {"HSE06": [0.1, -0.19]}, "lowest_sites_found": [{"what": "anion vacancy", "bonded_sites": ["Hf", "Si", "Zr"], "nearest_dopant_A": 2.1, "nearest_vacancy_A": 2.9}, {"what": "anion vacancy", "bonded_sites": ["Hf", "Si", "Zr"], "nearest_dopant_A": 2.1, "nearest_vacancy_A": 2.9}]}, "antipolar orthorhombic (Pbca)": {"search": "PET-MAD relaxed 267 starts, of which 191 kept this phase, and r²SCAN+rVV10 refined 5.", "r²SCAN+rVV10": {"a_b_c_A": [5.209, 5.075, 5.111], "volume_per_cation_site_A3": 33.78, "by_element": {"Gd": {"coordination": 6.7, "bond_A": 2.322, "bader_charge_e": 2.21}, "Hf": {"coordination": 6.5, "bond_A": 2.12, "bader_charge_e": 2.72}, "Zr": {"coordination": 6.4, "bond_A": 2.14, "bader_charge_e": 2.68}, "Si": {"coordination": 4.3, "bond_A": 1.706, "bader_charge_e": 3.3}, "O": {"coordination": 3.0, "bond_A": 2.087, "bader_charge_e": -1.38}}}, "r²SCAN": {"a_b_c_A": [5.22, 5.092, 5.126]}, "PBEsol": {"a_b_c_A": [5.201, 5.068, 5.103]}, "LDA": {"a_b_c_A": [5.157, 5.026, 5.06]}, "gap_eV": {"r²SCAN+rVV10": 4.19, "r²SCAN": 4.2, "PBEsol": 3.68, "LDA": 3.67, "HSE06": 5.33}, "last_filled_and_first_empty_levels'_shifts_from_the_polar_phase_eV": {"HSE06": [-0.01, -0.15]}, "lowest_sites_found": [{"what": "anion vacancy", "bonded_sites": ["Si", "Zr", "Zr"], "nearest_dopant_A": 2.1, "nearest_vacancy_A": 4.7}, {"what": "anion vacancy", "bonded_sites": ["Gd", "Hf", "Hf"], "nearest_dopant_A": 2.0, "nearest_vacancy_A": 4.7}]}, "tetragonal (P4₂/nmc)": {"search": "PET-MAD relaxed 171 starts, of which 165 kept this phase, and r²SCAN+rVV10 refined 18.", "r²SCAN+rVV10": {"a_b_c_A": [5.152, 5.132, 5.083], "volume_per_cation_site_A3": 33.6, "by_element": {"Gd": {"coordination": 7.5, "bond_A": 2.343, "bader_charge_e": 2.22}, "Hf": {"coordination": 6.6, "bond_A": 2.136, "bader_charge_e": 2.73}, "Zr": {"coordination": 6.5, "bond_A": 2.142, "bader_charge_e": 2.69}, "Si": {"coordination": 4.0, "bond_A": 1.66, "bader_charge_e": 3.31}, "O": {"coordination": 3.1, "bond_A": 2.093, "bader_charge_e": -1.39}}, "rms_shift_from_the_pure_phase_A": 0.34, "share_of_Hf_and_Zr_with_eight_bonds_of_those_that_vacancies_allow": 0.51}, "r²SCAN": {"a_b_c_A": [5.167, 5.146, 5.096]}, "PBEsol": {"a_b_c_A": [5.14, 5.124, 5.075]}, "LDA": {"a_b_c_A": [5.095, 5.079, 5.033]}, "gap_eV": {"r²SCAN+rVV10": 4.44, "r²SCAN": 4.43, "PBEsol": 3.95, "LDA": 3.97, "HSE06": 5.61}, "last_filled_and_first_empty_levels'_shifts_from_the_polar_phase_eV": {"HSE06": [-0.01, 0.13]}, "lowest_sites_found": [{"what": "anion vacancy", "bonded_sites": ["Hf", "Zr", "Zr", "Zr"], "nearest_dopant_A": 4.2, "nearest_vacancy_A": 5.7}, {"what": "anion vacancy", "bonded_sites": ["Hf", "Hf", "Zr", "Zr"], "nearest_dopant_A": 4.0, "nearest_vacancy_A": 5.7}]}, "non-polar orthorhombic (Pbcn)": {"search": "PET-MAD relaxed 387 starts, of which 0 kept this phase, and r²SCAN+rVV10 refined 2.", "not_found": "In r²SCAN+rVV10 it relaxed to a structure nearer to the tetragonal phase. It ended 0.38 Å rms from the pure tetragonal phase, with 3 atoms over 0.7 Å from its sites, and 15% of the way to the antipolar phase. That end lies at +8.2 meV per formula unit from the polar phase."}}, "r²SCAN+rVV10_structure_of_the_polar_phase": {"cell_A": [[10.499, 0.0, 0.0], [0.0, 10.173, 0.0], [0.0, 0.0, 10.225]], "fractional_positions": {"Gd": "0.0109 0.0034 0.0019; 0.5017 0.4909 0.5003; 0.4917 0.7450 0.7523; 0.7377 0.4999 0.2466", "Hf": "0.0142 0.0054 0.4998; 0.9907 0.2392 0.7399; 0.9990 0.5194 0.5085; 0.9798 0.7451 0.2562; 0.2762 0.2177 0.5053; 0.2641 0.7402 0.5022; 0.4856 0.2406 0.7562; 0.5129 0.5026 0.0013; 0.4832 0.7371 0.2480; 0.7317 0.0130 0.7419; 0.7830 0.2431 0.9968; 0.7721 0.2438 0.4991; 0.7599 0.7394 0.9977", "Zr": "0.0054 0.2482 0.2517; 0.0022 0.5076 0.9948; 0.9795 0.7483 0.7514; 0.2351 0.0002 0.2575; 0.2348 0.0036 0.7546; 0.2611 0.2430 0.9972; 0.2344 0.5113 0.7449; 0.2664 0.7366 0.9973; 0.5226 0.0093 0.0043; 0.5167 0.0026 0.4922; 0.7390 0.0142 0.2444; 0.7359 0.5030 0.7527; 0.7531 0.7440 0.4998", "Si": "0.2283 0.5538 0.2435; 0.4910 0.2487 0.2596", "O": "0.1499 0.1455 0.1330; 0.1226 0.1462 0.3841; 0.1379 0.1365 0.6257; 0.1233 0.1548 0.8720; 0.1738 0.4028 0.2251; 0.0850 0.3981 0.6500; 0.1745 0.4068 0.9323; 0.1361 0.6421 0.1363; 0.1130 0.6171 0.3697; 0.1253 0.6455 0.6218; 0.1128 0.6388 0.8735; 0.0693 0.9069 0.1949; 0.1717 0.8978 0.4283; 0.0612 0.9127 0.6784; 0.1824 0.8957 0.9180; 0.4030 0.1610 0.1529; 0.3562 0.0723 0.3970; 0.3873 0.1108 0.6334; 0.3661 0.1003 0.8902; 0.4052 0.3175 0.3798; 0.3325 0.3522 0.6480; 0.4221 0.3424 0.9219; 0.3660 0.5839 0.1326; 0.3381 0.6026 0.3591; 0.3658 0.6084 0.6249; 0.3642 0.5979 0.8813; 0.3172 0.8397 0.1795; 0.4336 0.8258 0.4303; 0.3115 0.8512 0.6659; 0.4295 0.8394 0.9494; 0.6594 0.1279 0.1015; 0.5940 0.1518 0.3427; 0.6375 0.1500 0.6083; 0.6157 0.1418 0.8636; 0.5525 0.3748 0.1796; 0.6809 0.3927 0.4269; 0.5769 0.3990 0.6974; 0.6809 0.4029 0.9469; 0.6169 0.6415 0.1219; 0.6107 0.6499 0.3734; 0.6413 0.6318 0.6254; 0.6223 0.6290 0.8822; 0.5650 0.9090 0.1811; 0.6833 0.9200 0.4222; 0.5722 0.9225 0.6650; 0.6732 0.9029 0.9150; 0.8916 0.1279 0.1347; 0.8710 0.1168 0.3735; 0.8871 0.1064 0.6227; 0.8634 0.1158 0.8662; 0.8917 0.3724 0.1341; 0.9448 0.3565 0.4093; 0.8343 0.3496 0.6556; 0.9301 0.3543 0.8912; 0.8899 0.6257 0.1211; 0.8637 0.6166 0.3829; 0.8809 0.6106 0.6315; 0.8635 0.6016 0.8791; 0.8188 0.8510 0.1683; 0.9256 0.8459 0.4272; 0.8129 0.8450 0.6738; 0.9175 0.8324 0.9188"}}, "notes_on_the_results": {"doubts": ["Of two searches for the stress-free polar phase, before any neutral vacancy was added, the less distorted cell was kept, which lay 20% of the way to another phase or variant. The other, at 33%, was 4 meV per formula unit lower in r²SCAN+rVV10.", "The cell that is listed as tetragonal is so only on average. It has distorted with the cell's own period, and only 51% of the Hf and Zr that could have eight bonds keep them. An undistorted tetragonal phase would lie higher."]}, "run_times": ["one phase's search with PET-MAD, and its r²SCAN+rVV10 relaxations in our DFT code, 20 runs (94 atoms): 991 to 10,989 s each on 8 vCPUs (AMD EPYC, Intel Xeon).", "tighter r²SCAN+rVV10 relaxations of the phases in our DFT code, 10 runs (94 atoms): 45 to 237 s each on 8 vCPUs (AMD EPYC, Intel Xeon).", "r²SCAN+rVV10 single points in our DFT code, with a search for lower electronic states and Bader charges (94 atoms): 1,336 s on 8 vCPUs (AMD EPYC).", "the phases, bands and saddle relaxed again in r²SCAN, in our DFT code, with steps from PET-MAD (94 atoms): 1,005 s on 8 vCPUs (AMD EPYC).", "tighter r²SCAN relaxations of the phases in our DFT code (94 atoms): 468 s on 8 vCPUs (Intel Xeon).", "r²SCAN single points in our DFT code, with a search for lower electronic states (94 atoms): 670 s on 8 vCPUs (AMD EPYC).", "the phases, bands and saddle relaxed again in PBEsol, in our DFT code, with steps from PET-MAD (94 atoms): 884 s on 8 vCPUs (AMD EPYC).", "tighter PBEsol relaxations of the phases in our DFT code (94 atoms): 901 s on 8 vCPUs (Intel Xeon).", "PBEsol single points in our DFT code, with a search for lower electronic states (94 atoms): 411 s on 8 vCPUs (AMD EPYC).", "the phases, bands and saddle relaxed again in LDA, in our DFT code, with steps from PET-MAD (94 atoms): 1,065 s on 8 vCPUs (Intel Xeon).", "tighter LDA relaxations of the phases in our DFT code (94 atoms): 475 s on 8 vCPUs (Intel Xeon).", "LDA single points in our DFT code, with a search for lower electronic states (94 atoms): 855 s on 8 vCPUs (Intel Xeon).", "HSE06 single points in our DFT code, with a search for lower electronic states, 2 runs (94 atoms): 20 to 69 s each on one H100."]}